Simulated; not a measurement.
{"formula": "K4Y3ThS8", "space_group": "R-3m", "property": "optical response and colour of a metal", "method": {"name": "r²SCAN+rVV10", "program": "dft", "known_error": "In our tests on 21 metals, its reflectance near 633 nm missed the measured one by 4 percentage points in the median, but by 19 to 28 in copper, TiN and AuAl₂, and in an earlier test by 38 in VN."}, "notes": ["The spectrum is that of independent particles, without local fields or spin–orbit coupling. The free electrons' damping isn't calculated, but taken as 0.1 eV. The transitions between bands are smeared by 0.1 eV, and their lifetimes, which would smooth peaks and dips, are left out.", "A reflectance is a flat surface's at normal incidence, and the colour is that of its mirror reflection in daylight. They and ε are means over polarisations. The film is free-standing and has that mean ε, and the sunlight is AM1.5G. The sphere is far smaller than the wavelength, and a value for a range is a mean over photon energy.", "The lowest plasmon is taken as the first energy at which ε₁ rises through zero with an ε₂ under 2, or under 5 if that zero is sharp. The strongest peak of energy loss can lie far higher."], "values": {"unscreened_plasma_energy_of_free_electrons_eV": 2.01, "least_unscreened_plasma_energy_over_polarisations_eV": 1.72, "polarisation_of_plasmon_and_onset": "across c", "lowest_plasmon_eV": 0.9, "interband_onset_eV": 1.37, "width_of_clear_window_above_plasmon_eV": 0.47, "reflectance_percent": {"450 nm": 16, "550 nm": 13, "633 nm": 10, "650 nm": 9}, "permittivity_at_633_nm": {"ε1": 3.7, "ε2": 0.19}, "interband_ε2": {"0.5 eV": 0.1, "0.75 eV": 0.13, "1 eV": 0.1, "1.25 eV": 0.56, "1.5 eV": 1.0, "2 eV": 0.07, "3 eV": 0.23, "5 eV": 4.0}, "colour_CIELAB": {"L*": 42, "a*": -2, "b*": -8, "C*": 8}, "sunlight_absorbed_by_an_opaque_piece_percent": 83, "daylight_through_a_10_nm_film_percent": 95, "width_of_hyperbolic_range_eV": 0.0, "absorption_of_a_small_sphere_in_water_um2_per_um3": {"400 to 700 nm": 0.67, "700 to 1350 nm": 2.9}, "mean_interband_ε2_from_800_to_2500_nm": 0.36}, "structure": {"cell": {"a": 8.088, "c": 21.84}, "sites": [["K", "3a", 0, 0, 0], ["K", "9e", 0.5, 0, 0], ["Y", "9d", 0.5, 0, 0.5], ["Th", "3b", 0, 0, 0.5], ["S", "6c", 0, 0, 0.2349], ["S", "18h", 0.165, 0.835, 0.097]], "relaxed_in": "r²SCAN+rVV10", "starting_structure": "a calculated one from the Alexandria database"}, "ground_state": {"method": "r²SCAN+rVV10", "program": "dft", "energy_above_hull_meV_per_atom": 25, "magnetic_order": "none"}, "notes_on_the_results": {"notes": ["The free electrons' plasma energy is 2.01 eV (2.1 across c and 1.7 along c). The plasmon is given for light polarised across c, where the crystal conducts best. With the transitions between bands, the lowest plasmon lies at 0.90 eV, where that polarisation's ε₁ rises through zero and ε₂, with the free electrons' part, is 0.75. By axis, the lowest plasmons are: 0.90 eV across c and 0.78 eV along c.", "Up to 8 eV, the mean ε₂ of the transitions between bands has local peaks of 1.2 at 1.6 eV, 5.7 at 4.0 eV, 5.1 at 4.6 eV and 7.1 at 7.4 eV. For light polarised across c, the ε₂ of the transitions between bands first reaches 1 at 1.37 eV. It stays under 1 from the plasmon up to 1.37 eV, which is a clear window of 0.47 eV.", "At 633 nm, depending on the polarisation, it reflects 9% across c and 12% along c, a contrast of 3 points.", "Between 0.5 and 5 eV, a small sphere of it in water absorbs with its most prominent peak at 0.71 eV, where its cross-section for each volume is 39 μm² per μm³ and ε is −3.4 + 1.4i for the polarisation that absorbs most. The sphere's plasmon needs ε₁ near −3.5 and a small ε₂.", "From 7.64 eV to 8 eV, the highest that is looked at, ε₁ is negative for one polarisation and positive for another, and that is the widest of several such stretches. But to count as hyperbolic it has to be larger in size than ε₂ in both, and no such range is 0.05 eV wide. Within that stretch it comes nearest at 7.85 eV, where ε is −1.6 + 6.3i across c and 1.9 + 7.1i along c.", "The remaining notes are on the crystal's structure and ground state.", "The ground state's Fermi level lies about 0.4 eV above a gap of about 2.7 eV, with 1 electron between them for every 16 atoms."]}, "run_times": {"this_property": ["r²SCAN+rVV10 single point with independent-particle optics (16 atoms, 162 k-points, 81-point k-mesh for the optics, 208 bands, k·p interpolation between the k-points): 61 s on 16 vCPUs (Intel Xeon)."]}}